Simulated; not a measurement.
{"formula": "Rh5SnP", "space_group": "P4/mmm", "property": "electric field gradients and quadrupole couplings", "method": {"name": "r²SCAN", "program": "dft", "known_error": "In our tests on 74 crystals, 83 quadrupole couplings of various elements lay typically 10% from the measured ones, and within 25% four times in five, though small ones can be far off."}, "notes": ["The gradients are for atoms at rest. Vzz is the tensor's principal value of largest size. A site's number counts its element's sites in the structure's order.", "Spin–orbit coupling is left out, which can move the gradients at and beside Sn. In our tests it moved some heavy elements' by next to nothing, and Bi's in Bi₂Se₃ by over half."], "caution": "Some of these results are doubtful; see the notes after them.", "structure": {"cell": {"a": 3.935, "c": 6.621}, "sites": [["Rh", "1a", 0, 0, 0], ["Rh", "4i", 0, 0.5, 0.2978], ["Sn", "1c", 0.5, 0.5, 0], ["P", "1b", 0, 0, 0.5]], "relaxed_in": "r²SCAN", "starting_structure": "a calculated one from the Alexandria database"}, "values": {"sites": {"Rh1": {"Vzz_1e21_V_per_m2": -8.12, "asymmetry": 0.0}, "Rh2": {"Vzz_1e21_V_per_m2": 1.11, "asymmetry": 0.52}, "Sn": {"Vzz_1e21_V_per_m2": -1.32, "asymmetry": 0.0}, "P": {"Vzz_1e21_V_per_m2": 2.19, "asymmetry": 0.0, "Vzz_axis": "along c"}}}, "ground_state": {"method": "r²SCAN", "program": "dft", "energy_above_hull_meV_per_atom": 67, "magnetic_order": "none"}, "notes_on_the_results": {"notes": ["By Löwdin's projections, P's p orbital along the axis of Vzz holds 1.12 electrons, and the two across it 1.19 each on average. These counts move charge from anions to cations, so they compare only between sites with like neighbours, and to about 0.03 electron. In our tests an imbalance of under 0.2 electron followed the gradient poorly.", "At Rh1, Rh2 and Sn, a coarser mesh of k-points may change the gradient by up to a quarter, or by 0.04 × 10²¹ V/m² where it is small."]}, "run_times": {"this_property": ["r²SCAN single point with electric field gradients (7 atoms, 3,872 k-points): 12 s on 16 vCPUs (AMD EPYC).", "r²SCAN single point with electric field gradients (7 atoms, 1,792 k-points): 23 s on 4 vCPUs (AMD EPYC).", "r²SCAN single point (7 atoms, 810 k-points): 17 s on 4 vCPUs (AMD EPYC).", "Together these used 5.9 vCPU-minutes."]}}